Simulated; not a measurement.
{"formula": "MgNiSnO4", "space_group": "Imma", "property": "surface energy and band edges", "of": {"face": "(1 1 0)", "termination": "half a plane of Mg, with NiSnO4 at 1.08 Å beneath it as cut"}, "method": {"name": "r²SCAN+U (U = 2.4 eV on Ni) on a slab, with HSE06 for the band edges that are marked so", "program": "dft", "known_error": "Magnets with a gap are untested, and on ten faces of other crystals ionisation energies were on average 0.8 eV too low in r²SCAN and 0.4 eV off in HSE06, and up to 1.7 and 1.1 too low. No slab in those tests had a U."}, "notes": ["The slab was started in the crystal's magnetic order, and no other was tried at the face.", "The moments are sizes, for each element's outermost atoms, however deep those lie. Each is within a sphere whose radius is about 0.4 of its atom's shortest bond, so a change in that bond at the face changes the value by that alone.", "The cut leaves half of one plane on each side, and a face that ends in a whole plane can have very different values.", "The cut breaks 5.4 Mg–O (1.99 to 2.00 Å), 5.4 Ni–O (2.09 Å) and 5.4 Sn–O (2.09 Å) bonds per nm², for the two new faces together.", "With a U, the d or f electrons at a face may have several states, and no other was sought.", "The slab is bare and stoichiometric. A learned potential (PET-OMat) chose its cut and starting positions, from which r²SCAN+U relaxed it, with its middle held. A reconstruction may have been missed.", "The values leave out spin–orbit coupling.", "The remaining notes are on the crystal's structure and ground state.", "In our tests on oxides of divalent Mn or Ni, the gap in r²SCAN with a U was mostly too narrow, by up to 1.8 eV.", "r²SCAN+U can choose the wrong magnetic order, or give one to a crystal that really has none."], "caution": "Some of these results are doubtful; see the notes after them.", "values": {"surface_energy_J_per_m2": 1.38, "ionisation_energy_eV": 5.59, "electron_affinity_eV": 3.42, "ionisation_energy_hse06_eV": 6.26, "electron_affinity_hse06_eV": 3.1, "gap_at_face_eV": 2.17, "tensile_surface_stress_averaged_over_directions_N_per_m": 0.5, "outer_atoms_move_out_from_slab_middle_A": {"Mg": -0.84}, "moment_within_spheres_of_topmost_atoms_μB": {"Ni": 1.65}, "their_moment_within_spheres_in_the_crystal_μB": {"Ni": 1.7}}, "structure": {"cell": {"a": 6.034, "b": 6.218, "c": 8.562}, "sites": [["Mg", "4e", 0, 0.25, 0.6344], ["Ni", "4c", 0.25, 0.25, 0.25], ["Sn", "4a", 0, 0, 0], ["O", "8h", 0, 0.0173, 0.2369], ["O", "8i", 0.2327, 0.25, 0.0035]], "relaxed_in": "r²SCAN+U (U = 2.4 eV on Ni)", "starting_structure": "a calculated one from the Alexandria database", "slab": {"atoms": 140, "thickness_A": 21.7, "surface_cell": {"a": 8.56, "b": 8.66, "gamma": 90.0}}}, "ground_state": {"method": "r²SCAN+U", "program": "dft", "energy_above_hull_meV_per_atom": 12, "magnetic_order": "antiferromagnetic"}, "notes_on_the_results": {"notes": ["Relaxing forms new Mg–O bonds of 2.16 Å in place of severed ones.", "It moves Mg atoms by up to 1.3 Å, so the values are of a face that has rearranged, and may no longer end as it was cut."]}, "run_times": {"this_property": ["The learned potential PET-OMat, first guess at the structure, which DFT may not use (28 atoms): 8 s on 4 vCPUs (Intel Xeon).", "The learned potential PET-OMat, screening and relaxations of candidate slabs, 4 runs: from 2.5 min (at most 96 atoms, 1 face) to 6.3 min (at most 200 atoms, 6 faces) on 16 vCPUs (AMD EPYC), summing to 18 min.", "r²SCAN+U relaxation in a fixed cell, 10 runs (spin-polarised, cell with vacuum): from 92 s (84 atoms, 4 k-points, 5 steps) to 8.9 min (112 atoms, 24 k-points, 6 steps) on 16 vCPUs (AMD EPYC), summing to 37 min.", "r²SCAN+U single point, 16 runs (spin-polarised): from 11 s (28 atoms, 54 k-points) to 18 min (112 atoms, 54 k-points, cell with vacuum) on 16 vCPUs (AMD EPYC), summing to 65 min.", "r²SCAN+U single point, 2 runs (28 atoms, 40 k-points, spin-polarised): 30 to 32 s each on 4 vCPUs (AMD EPYC).", "r²SCAN+U single point with band energies, 3 runs (spin-polarised, cell with vacuum): from 8.5 min (140 atoms, 8 k-points, bands at 14 k-points) to 18 min (140 atoms, 9 k-points, bands at 20 k-points) on 16 vCPUs, summing to 36 min.", "r²SCAN+U single point with band energies (28 atoms, 24 k-points, bands at 1 k-point, spin-polarised): 18 s on 4 vCPUs (AMD EPYC).", "HSE06 single point, 3 runs (spin-polarised): from 42 s (28 atoms, 24 k-points) to 7.1 min (84 atoms, 4 k-points, cell with vacuum) on 16 vCPUs (AMD EPYC), summing to 12 min.", "HSE06 single point, unfinished, 2 runs (84 atoms, 8 k-points, spin-polarised, cell with vacuum): 5.0 h each on 32 vCPUs (AMD EPYC).", "Together these used 365 vCPU-hours.", "These runs were for 4 cuts of its faces together."]}}